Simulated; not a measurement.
{"material": "amorphous B₇₀Ca₃₀ oxide", "nominal_atomic_percent": {"B": 29.79, "Ca": 12.77, "O": 57.45}, "how_its_cells_were_made": "The learned potential PET-MAD-S 1.6 cooled 6 melts of about 101 atoms (starting temperature 2500 to 2900 K) at 69 to 80 K/ps, with its pressure corrected to DFT's, to 45% of their starting temperature, and then to 300 K in a few ps. VASP, in r²SCAN+rVV10 without spin, then relaxed each glass's atoms and volume at 0 K. Springs kept the hot anions from pairing. So fast a quench leaves more disorder than a real glass has, and the composition may really crystallise or unmix.", "cell": "Number 1 of 6. One cell's values scatter about the glass's.", "atoms_in_the_cell": {"B": 30, "Ca": 13, "O": 58}, "structure": {"method": "A learned potential's quench, last relaxed in r²SCAN+rVV10 by our DFT code.", "cubic_cell_side_angstrom": 10.395, "positions_angstrom": {"B": [[7.97, 3.14, 8.51], [5.7, 4.08, 3.47], [7.63, 5.55, 8.85], [0.03, 8.32, 5.1], [8.05, 3.19, 4.26], [3.25, 2.6, 1.16], [3.47, 1.67, 6.87], [6.63, 9.02, 0.45], [0.16, 8.96, 8.14], [10.12, 0.66, 0.77], [9.43, 6.35, 3.92], [8.85, 7.65, 9.36], [9.65, 4.19, 2.55], [8.98, 2.22, 6.34], [5.77, 2.52, 9.25], [0.71, 4.56, 9.86], [7.33, 6.3, 4.81], [2.91, 8.65, 1.6], [3.91, 1.34, 3.11], [9.24, 2.99, 0.44], [10.04, 0.09, 6.12], [5.13, 4.9, 9.67], [6.42, 7.35, 6.68], [3.05, 6.91, 3.21], [8.34, 8.89, 6.26], [1.61, 4.25, 1.61], [4.6, 0.29, 5.1], [4.68, 5.57, 1.7], [5.31, 8.32, 8.68], [1.57, 6.35, 5.09]], "Ca": [[5.49, 8.7, 3.17], [7.97, 0.36, 9.03], [2.69, 9.11, 6.88], [10.03, 5.94, 7.16], [6.65, 1.94, 1.3], [0.39, 1.25, 3.4], [5.16, 4.05, 6.69], [7.53, 6.1, 1.46], [0.25, 8.03, 1.61], [2.74, 6.61, 9.37], [1.09, 1.93, 8.55], [3.73, 0.13, 10.03], [2.53, 3.69, 4.56]], "O": [[0.18, 10.21, 1.75], [6.56, 2.89, 8.13], [6.35, 8.9, 9.41], [8.86, 4.04, 1.36], [6.92, 6.84, 3.68], [0.94, 5.25, 5.48], [4.19, 6.55, 2.55], [5.68, 1.24, 9.58], [5.27, 3.48, 10.09], [2.41, 8.04, 2.86], [4.97, 0.71, 3.77], [4.44, 5.1, 8.5], [4.47, 5.68, 0.39], [1.31, 7.65, 5.49], [9.61, 5.65, 2.79], [2.98, 0.79, 7.78], [9.27, 8.82, 8.71], [10.26, 0.55, 9.84], [6.91, 3.35, 3.51], [7.05, 8.5, 6.27], [4.8, 4.11, 4.42], [8.11, 2.69, 9.9], [9.05, 7.33, 0.23], [7.98, 2.79, 5.58], [3.92, 9.5, 1.7], [1.07, 8.0, 8.25], [7.23, 10.19, 0.82], [4.29, 1.89, 1.86], [1.01, 5.08, 8.68], [4.35, 9.39, 5.28], [9.46, 1.81, 1.29], [8.92, 2.31, 7.7], [9.26, 3.35, 3.69], [2.69, 1.55, 3.64], [10.09, 1.55, 5.8], [1.33, 5.16, 0.62], [9.96, 7.62, 3.88], [2.6, 2.1, 0.14], [2.99, 2.93, 6.7], [8.6, 10.22, 6.34], [4.01, 8.61, 8.8], [8.65, 5.84, 4.96], [2.22, 8.26, 0.52], [6.54, 6.16, 5.98], [5.59, 7.38, 7.71], [2.91, 3.81, 1.82], [2.65, 6.11, 4.23], [9.4, 8.02, 6.13], [8.22, 6.77, 8.47], [4.56, 1.31, 6.03], [6.62, 5.49, 9.71], [6.37, 7.99, 1.25], [8.3, 4.53, 8.24], [0.4, 10.12, 7.34], [0.0, 3.4, 10.03], [0.7, 3.79, 2.49], [5.61, 4.68, 2.19], [0.17, 9.75, 4.97]]}}, "density": {"method": "The volume that VASP's r²SCAN+rVV10 gave after the learned potential's quench.", "known_error": "It was 4% from the measured density (root mean square) in 45 oxide glasses and dense films.", "g_per_cm3": 2.62}, "thermal_conductivity": {"method": "Calculated by the harmonic theory of Allen and Feldman, in r²SCAN+rVV10 without spin, by our plane-wave PAW DFT code. That relaxed the cell's atoms again at its volume, to 0.003 eV/Å, and found its force constants by perturbation theory, at 500 eV and Γ. They were interpolated to 4×4×4 wavevectors, with the long-ranged forces of the Born charges. A mode's diffusivity sums its couplings to the others by the heat flux, and we gave that sum's delta function a Gaussian's standard deviation of 1.7 meV, which is four spacings of the lower half of the modes. The modes have Bose–Einstein statistics, and the structure is frozen at every temperature. Anharmonicity, the long free paths of sound waves, any electrons' heat and a film's interfaces are left out.", "known_error": "It usually reads low, and it failed its check on films. For about 55 bulk oxide glasses at room temperature, it gave a median 0.8 of the measured value, and 0.65 to 1.1 for eight in ten. About a quarter of those were measured as diffusivities, which we multiplied by our own heat capacities. For 19 oxide and nitride films the median was 0.8 too, but that range was 0.5 to 1.6, and it predicted the changes between one laboratory's films no better than assuming none. In–Zn and In–Ga–Zn oxides read 0.45 to 0.75, and no oxide of Hf or Zr could be checked. Other temperatures are nearly unchecked, and the cold values can be much lower still, as Si₃N₄'s was at 100 K.", "at_300_k_w_per_m_k": 0.747, "along_x_y_and_z_at_300_k_w_per_m_k": [0.664, 0.726, 0.851], "by_temperature_w_per_m_k": {"100 K": 0.399, "150 K": 0.535, "200 K": 0.626, "250 K": 0.694, "300 K": 0.747, "400 K": 0.825, "500 K": 0.879, "600 K": 0.917}}, "dielectric_response": {"method": "Perturbation theory in r²SCAN+rVV10 by our DFT code, on a shifted 2×2×2 mesh, with the ions' part from the harmonic modes at Γ. One soft mode can dominate that part in a cell.", "known_error": "These weren't themselves checked against measurements. In 356 oxide cells both constants were a median 2% above those of a method in VASP, whose static constant erred by about 25% against measured oxides. That one was 1.6 to 1.8 times too high for five of nine films with much La or Zr, and only 0.4 to 0.6 of the four highest measured constants, those of Nb₂O₅, SrTa₂O₆, LaLuO₃ and a bismuth borate.", "electronic_dielectric_constant": 2.66, "static_dielectric_constant": 7.34, "mean_born_charges_e": {"B": 2.21, "Ca": 2.4, "O": -1.68}}, "run_times": ["r²SCAN+rVV10 relaxation, perturbation theory with a field and Allen–Feldman sums in our DFT code (101 atoms): 354 s on 16 vCPUs (AMD EPYC)."]}